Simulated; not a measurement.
{"formula": "PbO", "space_group": "Imm2", "property": "orbital make-up of the electronic states", "method": {"name": "r²SCAN+rVV10, with Löwdin's projections of the states", "program": "our DFT code", "known_error": "In our tests on 61 crystals, our DFT code and VASP agreed within 0.05 eV on a centre and 1 point on a share nine times in ten, but another choice of orbitals often changes a share by 10 to 60% of itself, and typically moves a centre by 0.1 eV, or by 0.3 for an early metal's d and 0.7 for a metal's p."}, "notes": ["Our DFT code projects the states on free atoms' orbitals, made orthogonal by Löwdin's method, and our own script averages over energy, so counts and shares are approximate.", "A shell's centre is the mean energy of the middle 80% of its filled states, over all its element's atoms, and its marks are the means around their 10% and 90% points. Its count includes its share of the bonds, so a formally empty shell has one too.", "What a shell has below the lowest energy that is counted, as in the 2s bands of N, O and F, is left out, so its count can be short.", "Energies are from the valence-band top, and states are counted down to −12 eV, or −17 for Pb 6s. A shell may have gaps between its marks, so its centre is a mean and needn't be a level. Weight in a distant band can pull a mark far out, and the centre too.", "The shares of the highest filled and the lowest empty state are means over any states that are degenerate with them. Those within 0.3 eV can differ, since a flatter band nearby can outweigh that state.", "The rest of the states lies in shells that aren't named, such as most elements' outer s, or in no orbital, as between the atoms.", "These states are calculated without spin–orbit coupling, which would split Pb 6p.", "The remaining notes are on the crystal's structure and ground state.", "The gap in r²SCAN+rVV10 is typically 20 to 30% too narrow, by our tests."], "caution": "The crystal's structure or ground state is in some doubt; see the notes after the results.", "structure": {"cell": {"a": 3.546, "b": 13.837, "c": 4.684}, "sites": [["Pb", "2a", 0, 0, 0], ["Pb", "4d", 0, 0.3434, -0.0018], ["O", "2b", 0, 0.5, 0.2117], ["O", "4d", 0, 0.1674, 0.8023]], "relaxed_in": "r²SCAN+rVV10", "starting_structure": "a calculated one from the Alexandria database"}, "values": {"filled_shells": {"Pb 6s": {"electrons_per_atom": 1.7, "centre_eV": -6.24, "lower_mark_eV": -8.0, "upper_mark_eV": -0.7}, "Pb 6p": {"electrons_per_atom": 1.2, "centre_eV": -2.85, "lower_mark_eV": -5.8, "upper_mark_eV": -0.8}, "O 2p": {"electrons_per_atom": 4.9, "centre_eV": -2.48, "lower_mark_eV": -5.7, "upper_mark_eV": -0.6}}, "shares_within_0.3_eV_of_the_valence_band_top_percent": {"O 2p": 65, "Pb 6s": 23, "Pb 6p": 10, "the rest": 2}, "shares_within_0.3_eV_of_the_conduction_band_bottom_percent": {"Pb 6p": 72, "O 2p": 11, "Pb 6s": 3, "the rest": 14}, "shares_of_the_highest_filled_state_percent": {"O 2p": 61, "Pb 6s": 26, "Pb 6p": 10, "the rest": 2}, "shares_of_the_lowest_empty_state_percent": {"Pb 6p": 74, "O 2p": 10, "Pb 6s": 2, "the rest": 15}}, "ground_state": {"method": "r²SCAN+rVV10", "program": "our DFT code", "energy_above_hull_meV_per_atom": 109, "magnetic_order": "none"}, "notes_on_the_results": {"notes": ["The remaining notes are on the crystal's structure and ground state.", "The crystal lies 109 meV per atom above another structure of this formula, a measured one (COD 9012701) in space group P4/nmm."]}, "run_times": {"this_property": ["Our DFT code, r²SCAN+rVV10 single point with density of states (6 atoms, 7×7×7 k-mesh, 16×16×16 k-mesh for the density of states): 39 s on 16 vCPUs (Intel Xeon)."]}}